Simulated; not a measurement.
{"formula": "KTlS4", "space_group": "P1", "property": "effective masses", "method": {"name": "r²SCAN+rVV10 without spin–orbit coupling or phonons, as the bare bands' conductivity masses, averaged over each edge's carriers at 300 K", "program": "The DFT code and BoltzTraP2 26.3.1", "known_error": "In our tests against HSE06 with spin–orbit coupling, r²SCAN's mean masses were 8% off for the electrons of 12 semiconductors and 13% off for the holes of nine, which were mostly too light."}, "notes": ["A carrier's mass is the harmonic mean over directions.", "The distance to the next band is the least at one k-point, among the states within 0.1 eV of the edge.", "Spin–orbit coupling on its heavy atoms can change the masses markedly.", "Coordinates of k are in the reciprocal axes of the conventional cell.", "The remaining notes are on the crystal's structure and ground state.", "Without spin–orbit coupling, a narrow gap in r²SCAN+rVV10 of a compound of Sb, Te, Hg or Tl can be too wide as well as too narrow.", "With spin–orbit coupling a gap in r²SCAN+rVV10 is usually too narrow, so it needn't be nearer the real one than the gap without."], "caution": "The crystal's structure or ground state is in some doubt; see the notes after the results.", "values": {"electron_mass_mₑ": 0.28, "electron_masses_by_direction_mₑ": {"at 17° from a": 0.21, "at 15° from the normal to the ac plane": 0.29, "at 17° from [10−1]": 0.43}, "electron_density_of_states_mass_mₑ": 0.29, "effective_density_of_conduction_states_at_300_K_per_cm3": 3.9e+18, "conduction_bottom_at": "zone-boundary point k = (0.5, 0, 0.5)", "distance_to_the_next_conduction_band_eV": 0.68, "hole_mass_mₑ": 0.56, "hole_masses_by_direction_mₑ": {"at 23° from the normal to the bc plane": 0.32, "at 10° from [111]": 0.7, "at 16° from [11−1]": 1.3}, "hole_density_of_states_mass_mₑ": 0.62, "effective_density_of_valence_states_at_300_K_per_cm3": 1.2e+19, "valence_top_at": "zone-boundary point k = (0.5, 0, 0.5)", "distance_to_the_next_valence_band_eV": 1.27}, "structure": {"cell": {"a": 4.368, "b": 4.963, "c": 7.198, "alpha": 85.24, "beta": 83.32, "gamma": 89.02}, "sites": [["K", "1a", 0, 0, 0], ["Tl", "1a", 0.0032, 0.4703, 0.3972], ["S", "1a", 0.4403, 0.5233, 0.7401], ["S", "1a", 0.5, 0.4942, 0.0192], ["S", "1a", 0.4938, 0.9981, 0.389], ["S", "1a", 0.5592, 0.9416, 0.6665]], "relaxed_in": "r²SCAN+rVV10", "starting_structure": "a calculated one from the Alexandria database"}, "ground_state": {"method": "r²SCAN+rVV10", "program": "dft", "energy_above_hull_meV_per_atom": 55, "magnetic_order": "none"}, "notes_on_the_results": {"notes": ["The remaining notes are on the crystal's structure and ground state.", "The crystal's relaxation moved far from the starting structure."]}, "run_times": {"this_property": ["r²SCAN+rVV10 single point with band energies, 5 runs (6 atoms, 160 k-points): from 5 s (bands at 176 k-points) to 10 s (bands at 265 k-points) on 16 vCPUs, summing to 37 s.", "BoltzTraP2, band interpolation and Boltzmann transport (6 atoms, 2 bands, 680 irreducible k-points): 11 s on 4 vCPUs (AMD EPYC).", "Together these used 11 vCPU-minutes."]}}